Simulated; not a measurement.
{"film": "amorphous Al₂SiO₅", "guest": "Cs", "charge": "+1", "method": "Plane-wave PAW DFT in our DFT code, at Γ, in fixed periodic cells with one added atom of the guest. Many starts were proposed by a learned potential, and r²SCAN found every structure here, with a cutoff of 330 eV, coarse grids and a held total spin. Energies are single points at those structures, with a free spin and the program's search for lower electronic states, in r²SCAN, r²SCAN+rVV10 and PBEsol at 570 eV, and in HSE06 and DD-PBE0 at 510 eV. (The cutoffs are smooth, and the program's warnings quote their upper ends, 10% higher.) Another method may prefer another site, spin or path than r²SCAN's. DD-PBE0 is PBE0 with 1/ε∞ of exact exchange, here 0.39. A full shell with a wide gap was tested for a magnetic state only in r²SCAN. There is no spin–orbit coupling, and no thermal or zero-point term. A cell's highest filled and lowest empty Kohn–Sham levels are given where they lie at the guest, shifted for its images, which can put them outside the gap.", "cells": "The film is modelled by 6 periodic cells, with no surface, which were chosen from 8 for a low energy, a wide gap and few dangling bonds. First the learned potential PET-MAD-S 1.6 quenched them from the melt at a median rate of about 70 K/ps, with springs to keep hot anions from pairing. r²SCAN, in an earlier build of our DFT code, then aged each by keeping whichever of over 100 local disturbances lowered it, and r²SCAN+rVV10 relaxed it to zero stress. This record uses 2 of them.", "check_against_measurements": "This film and charge haven't been checked. In the method's main check, which it missed, singly charged ions' barriers in SiO₂ and As₂Se₃ were about a quarter too low. Six looser comparisons were from 56% too low to 31% too high, and four disputed or doubtful measurements were missed by factors of 2 to 9.", "known_errors": "Cells' barriers scatter by a median 21% of their mean. A missed chain leaves a barrier too high, and a missed site too low. Searched twice as hard from another seed, 11 barriers under 2.8 eV moved by a mean of 7% (37% at worst). Higher ones are usually too high: 11 moved by a mean of 12% (39% at worst), mostly downwards. The RPA, at r²SCAN's structures, differed from 113 full shells' barriers by a mean of 4%, and VASP's r²SCAN from 14 barriers by 1%. In cells four times as large, 9 barriers at charge +1 moved by a mean of 1.4%, and 3 other saddles weren't found again. Real films have rarer and deeper traps, and other defects, than a few small cells do.", "film_alone": {"atoms_in_a_cell": {"Al": 28, "O": 70, "Si": 14}, "density_g_per_cm3": 2.85, "r²SCAN_permittivity_at_Γ_as_a_median_of_three_cells": {"static": 6.53, "optical": 2.55}, "gap_at_Γ_eV": {"r²SCAN": 4.64, "r²SCAN+rVV10": 4.55, "PBEsol": 3.92, "HSE06": 5.75, "DD-PBE0": 7.94}}, "definitions": "A cell's barrier is the highest top on the lowest chain of hops found that takes the guest from its lowest site to a site at least 10 Å away, and counts from the lowest site. The search, in r²SCAN, pulled the guest from the low sites in many directions, ran elastic bands between some of them, converged the saddles that mattered, and relaxed to both sides of each. The other methods were run only at the first site and r²SCAN's one or two highest tops, so they can miss their own highest. It's that atom's own barrier, with no field and no other defect. The charge is the whole cell's, and the barrier has no correction for its images. The film's strain energy is that of its atoms as they stand, with the guest taken away, over the untouched film. Its lasting change compares the last site with the first, each emptied and relaxed. Two of the film's atoms count as bonded up to 0.33 Å over their covalent radii's sum, unless both are Si, Ge, B or P and they share two or more N, O or C neighbours. A bond is listed as broken or made only if their distance also changes by over 0.5 Å, and a metal's contacts with metals, Si or Ge aren't listed.", "this_charge's_mean_energy_over_the_stablest_at_mid-gap_eV": {"r²SCAN": 0.0, "HSE06": 0.0}, "mean_barrier_eV": {"r²SCAN": 3.93, "r²SCAN+rVV10": 3.92, "PBEsol": 3.52, "HSE06": 3.82, "DD-PBE0": 3.83}, "methods_spread_percent_of_r²SCAN's": 10, "methods_agree_on_the_cells'_order": true, "rates": {"about": "log₁₀ of the rate a second of such a move, from each method's mean barrier, with an assumed prefactor of 10¹³ a second, no field, and the film and the charge unchanged. An error of 0.2 eV is 1.5 powers of ten at 400 °C.", "100 °C": {"r²SCAN": -40.1, "r²SCAN+rVV10": -39.9, "PBEsol": -34.5, "HSE06": -38.6, "DD-PBE0": -38.7, "r²SCAN's_slowest_and_fastest_cells": [-41.7, -38.5]}, "400 °C": {"r²SCAN": -16.4, "r²SCAN+rVV10": -16.3, "PBEsol": -13.4, "HSE06": -15.6, "DD-PBE0": -15.7, "r²SCAN's_slowest_and_fastest_cells": [-17.3, -15.6]}}, "by_cell": {"cell 1": {"search": "3 paths that a learned potential proposed, 201 pulls and 10 bands met 59 sites and 21 converged saddles, in 11,304 force calls, of which the last 4,950 gained little or nothing.", "barrier_eV": {"r²SCAN": 3.82, "r²SCAN+rVV10": 3.8, "PBEsol": 3.36, "HSE06": 3.7, "DD-PBE0": 3.66, "r²SCAN in VASP 6.6.1": 3.83}, "r²SCAN": {"lowest_site": {"film's_bonds_changed": "none", "neighbours_Å": "O 2.65, O 2.72, O 2.77, O 2.78, O 2.84, O 2.92, O 3.13", "guest's_Bader_charge_e": 0.87, "cell's_moment_μB": 0, "film's_strain_energy_eV": 0.88, "atoms_within_3.6_Å_of_the_guest_xyz": "O 0.40 -2.10 -1.56; O 0.25 -0.80 2.59; O 2.49 1.12 -0.46; O -0.91 2.61 0.28; O -2.28 0.20 1.69; O -1.76 -0.74 -2.20; O 2.23 0.73 2.07; Si -0.53 -1.61 -2.78; Si 2.76 1.79 0.96; Si 1.18 0.41 3.24; Al -2.84 -1.42 1.46"}, "highest_top": {"distance_from_the_lowest_site_Å": 6.2, "film's_bonds_changed_since_then": {"broken": {"Al–O": 3}, "made": {"Al–O": 5}}, "neighbours_Å": "O 2.62, O 2.66, O 2.67, O 2.76, O 2.83, O 2.93, O 3.15, O 3.39, O 3.52", "guest's_Bader_charge_e": 0.85, "cell's_moment_μB": 0, "film's_strain_energy_eV": 3.6, "atoms_within_3.6_Å_of_the_guest_xyz": "O -0.62 -2.34 0.99; O 1.27 0.89 2.16; O -0.23 2.63 0.44; O -1.24 -0.05 -2.47; O 0.54 -2.07 -1.85; O 2.90 0.42 0.05; Al -2.42 0.79 -1.56; O -3.14 -0.15 -0.24; Al 0.37 2.46 2.02; Al -0.11 -3.17 -0.47; Si -0.28 -1.19 -3.03; O -2.53 1.15 1.93; O -2.22 -2.35 -1.39; Al 2.81 1.61 1.43; Al 2.16 -0.53 2.76"}, "hops": [{"top_eV": 3.61, "neighbours_at_the_top_Å": "O 2.67, O 2.69, O 2.74, O 2.75, Si 2.84, O 2.85, O 2.94, O 2.94, O 3.13", "next_site_eV": 0.75, "neighbours_there_Å": "O 2.59, O 2.62, O 2.79, O 2.84, O 2.89, O 2.95, O 3.06, O 3.08, O 3.09, O 3.15", "guest_moves_Å": 5.1, "film's_largest_move_Å": 0.7}, {"top_eV": 1.08, "neighbours_at_the_top_Å": "O 2.67, O 2.72, O 2.85, O 2.87, O 2.88, O 3.01, O 3.03, O 3.11, O 3.35, O 3.46, O 3.49, O 3.51", "next_site_eV": 0.47, "neighbours_there_Å": "O 2.73, O 2.78, O 2.85, O 2.87, O 2.93, O 3.05, O 3.09, O 3.16, O 3.29, O 3.34, O 3.36, O 3.38", "guest_moves_Å": 0.8, "film's_largest_move_Å": 1.0}, {"top_eV": 3.19, "top_is": "the highest point of a pull or a band, as no saddle converged", "neighbours_at_the_top_Å": "O 2.46, O 2.57, O 2.75, O 2.85, O 2.88, Al 2.88, O 2.95, O 3.05, O 3.08, O 3.25, O 3.29", "next_site_eV": 0.31, "neighbours_there_Å": "O 2.71, O 2.74, O 2.83, O 2.87, O 2.88, O 3.01, O 3.04, O 3.19, O 3.38, O 3.45, O 3.49", "guest_moves_Å": 0.1, "film's_largest_move_Å": 0.8}, {"top_eV": 3.82, "neighbours_at_the_top_Å": "O 2.62, O 2.66, O 2.67, O 2.76, O 2.83, O 2.93, O 3.15, O 3.39, O 3.52", "next_site_eV": 0.37, "neighbours_there_Å": "O 2.70, O 2.73, O 2.77, O 2.87, O 2.90, O 2.94, O 3.28", "guest_moves_Å": 7.8, "film's_largest_move_Å": 0.7, "lesser_sites_passed": 2}], "film's_bonds_changed_at_the_end": {"broken": {"Al–O": 3}, "made": {"Al–O": 3}}, "lasting_change_in_the_film_eV": 0.48}}, "cell 2": {"search": "7 paths that a learned potential proposed, 331 pulls (8 of them drawing together atoms of the film that had lost a bond) and 7 bands met 57 sites and 28 converged saddles, in 13,677 force calls, of which the last 7,199 gained little or nothing.", "barrier_eV": {"r²SCAN": 4.05, "r²SCAN+rVV10": 4.05, "PBEsol": 3.68, "HSE06": 3.94, "DD-PBE0": 4.01}, "r²SCAN": {"lowest_site": {"film's_bonds_changed": {"broken": {"Al–O": 2, "Si–O": 1}, "made": {"Al–O": 1, "Si–O": 1}}, "neighbours_Å": "O 2.68, O 2.83, O 2.88, O 2.88, O 2.97, O 3.01, O 3.04, O 3.05, O 3.31, O 3.35, O 3.36", "guest's_Bader_charge_e": 0.86, "cell's_moment_μB": 0, "film's_strain_energy_eV": 0.61, "atoms_within_3.6_Å_of_the_guest_xyz": "O -2.22 -1.12 -1.00; O 0.03 -1.86 -2.14; O 2.17 0.06 1.89; O 0.37 -1.67 2.31; O 2.77 0.89 -0.56; O -1.19 2.54 1.09; O 1.46 2.46 1.02; O 0.69 1.80 -2.36; Si 2.64 1.32 0.99; O 1.25 -3.06 -0.05; Si -3.31 -0.24 -0.30; O -3.06 -0.25 1.34; O -3.04 1.39 -0.37; Al -1.64 -1.53 -2.59; Si 0.14 3.39 0.80; Al -2.68 1.70 1.54; O -1.28 0.21 -3.28; Si 1.13 -2.92 -1.66; Al 0.27 -3.27 1.40; Si 1.94 -1.27 2.73"}, "highest_top": {"distance_from_the_lowest_site_Å": 11.3, "film's_bonds_changed_since_then": {"broken": {"Al–O": 1, "Si–O": 1}, "made": {"Al–O": 2, "Si–O": 1}}, "neighbours_Å": "O 2.61, O 2.61, O 2.65, O 2.78, O 2.85, O 2.97, O 2.98, O 3.10", "guest's_Bader_charge_e": 0.81, "cell's_moment_μB": 0, "film's_strain_energy_eV": 2.11, "atoms_within_3.6_Å_of_the_guest_xyz": "O 1.27 2.08 0.94; O -1.23 -1.31 -1.90; O -0.32 -2.63 0.03; O 1.85 0.98 -1.83; O -1.83 -1.29 1.77; Al 2.33 1.66 -0.34; O 0.27 0.48 2.92; O -0.68 1.98 -2.13; Al -1.27 0.45 -2.67; Si -0.76 -2.54 1.59; Si 0.40 2.05 2.28; O -1.24 2.02 1.99; Al -1.85 0.38 2.61; O 0.43 -2.10 2.55; Si -0.53 -2.93 -1.61; O 3.43 0.43 0.37"}, "hops": [{"top_eV": 1.95, "neighbours_at_the_top_Å": "O 2.58, O 2.76, O 2.79, O 2.80, O 2.81, Si 2.84, O 3.20, O 3.31, O 3.43, O 3.46, O 3.50", "next_site_eV": 0.95, "neighbours_there_Å": "O 2.63, O 2.73, O 2.76, O 2.91, O 2.92, O 2.96, Al 2.97, O 3.06, O 3.15, O 3.19, O 3.27, O 3.67", "guest_moves_Å": 3.8, "film's_largest_move_Å": 0.8}, {"top_eV": 2.59, "neighbours_at_the_top_Å": "O 2.54, O 2.66, O 2.72, Al 2.75, O 2.75, O 2.82, O 3.27", "next_site_eV": 0.41, "neighbours_there_Å": "O 2.78, O 2.79, O 2.81, O 2.91, O 2.97, O 2.98, O 3.04, O 3.04, O 3.09, O 3.25", "guest_moves_Å": 4.9, "film's_largest_move_Å": 1.1}, {"top_eV": 4.04, "neighbours_at_the_top_Å": "O 2.58, O 2.60, O 2.68, O 2.71, O 2.77, O 2.95, O 3.16, O 3.35, O 3.49", "next_site_eV": 0.16, "neighbours_there_Å": "O 2.73, O 2.84, Al 3.03, O 3.03, O 3.06, O 3.11, O 3.14, O 3.16, O 3.25, O 3.40, O 3.54, O 3.58, O 3.66", "guest_moves_Å": 5.4, "film's_largest_move_Å": 0.4}, {"top_eV": 0.79, "neighbours_at_the_top_Å": "O 2.73, O 2.84, O 3.01, Al 3.04, O 3.06, O 3.06, O 3.19, O 3.25, O 3.26, O 3.40, O 3.54, O 3.66", "next_site_eV": 0.06, "neighbours_there_Å": "O 2.75, O 2.85, O 3.00, Al 3.04, O 3.06, O 3.10, O 3.20, O 3.24, O 3.25, O 3.41, O 3.56, O 3.62", "guest_moves_Å": 0.2, "film's_largest_move_Å": 1.2, "lesser_sites_passed": 1}, {"top_eV": 4.05, "neighbours_at_the_top_Å": "O 2.61, O 2.61, O 2.65, O 2.78, O 2.85, O 2.97, O 2.98, O 3.10", "next_site_eV": 3.52, "neighbours_there_Å": "O 2.64, O 2.67, O 2.79, O 2.81, O 2.81, O 2.86, O 2.87, O 2.88, Al 2.88, O 2.90, Al 2.96, O 3.24", "guest_moves_Å": 4.8, "film's_largest_move_Å": 0.9}], "film's_bonds_changed_at_the_end": {"broken": {"Al–O": 1, "Si–O": 1}, "made": {"Al–O": 2, "Si–O": 1}}, "lasting_change_in_the_film_eV": 0.0}}}, "run_times": ["further relaxations at one charge, in r²SCAN at the searches' cutoff, in our DFT code, 2 runs (113 atoms): 52 to 53 s each on one H100.", "a stretch of the search for hops, in r²SCAN at the searches' cutoff, in our DFT code, 4 runs (113 atoms): 294 to 907 s each on one H100.", "searches for saddles and their ends with a learned potential, and not DFT, 4 runs (113 atoms): 480 to 745 s each on one shared H100.", "saddles from proposed paths, in r²SCAN at the searches' cutoff, in our DFT code, 2 runs (113 atoms): 58 to 72 s each on one H100.", "single points in r²SCAN, with the search for lower states, in our DFT code, 7 runs (112 to 113 atoms): 93 to 269 s each on 8 vCPUs (AMD EPYC 9755).", "single points in r²SCAN, then r²SCAN+rVV10, then PBEsol, with the search for lower states, in our DFT code, 5 runs (113 atoms): 74 to 94 s each on 8 vCPUs (AMD EPYC 9755).", "single points in HSE06, then DD-PBE0, with the search for lower states, in our DFT code, 5 runs (113 atoms): 14 to 24 s each on one H100.", "relaxations of the film with the guest taken out, in r²SCAN at the searches' cutoff, in our DFT code, 2 runs (112 atoms): 174 to 268 s each on 4 vCPUs (AMD EPYC 9755)."]}